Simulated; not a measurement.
{"formula": "NiTiVS4", "space_group": "Imma", "property": "magnetic ground state among collinear orders", "method": {"name": "r²SCAN", "program": "dft", "known_error": "On metals of V to Ni other than oxides and halides in our tests, it told rightly whether a magnet has a net moment or is an antiferromagnet in 82 of 96, made strong magnets' net moments 14% too large on average, and gave moments to 13 of 22 that have no magnetic order. Its competing phases and elements may have used any of our builds. Put on one zero, their energies agreed within 0.13 meV per atom in nine of ten, but about one magnetic run in fifty ended in another state."}, "notes": ["The moments are spins alone, and a site's is that within a sphere whose radius is about 0.4 of its atom's shortest bond.", "A label such as S1 counts that element's sites, in the structure's order.", "The polarisation is averaged over about 0.1 eV.", "Moments that are too large can reverse the polarisation's sign, as they do in iron.", "In our tests r²SCAN made most magnetic metals' net moments too large, a few by over half. A weak moment can be several times too large, and even a large one may not be real.", "Without a U, r²SCAN can turn an insulating sulfide or selenide with moments into a metal, as r²SCAN did GaV₄S₈ in our tests, though most such metals had no gap in HSE06 either."], "caution": "Some of these results are doubtful; see the notes after them.", "structure": {"cell": {"a": 6.95, "b": 7.103, "c": 9.694}, "sites": [["Ni", "4e", 0, 0.25, 0.632], ["Ti", "4a", 0, 0, 0], ["V", "4c", 0.25, 0.25, 0.25], ["S", "8h", 0, 0.0139, 0.2516], ["S", "8i", 0.2411, 0.25, -0.0006]], "relaxed_in": "r²SCAN", "starting_structure": "a calculated one from the Alexandria database"}, "values": {"magnetic_order": "ferrimagnetic", "kind_of_order_is_decided_in_this_method": true, "net_moment_μB_per_formula_unit": 1.0, "magnetisation_T": 0.098, "site_moments_μB": {"Ni": -0.89, "Ti": 0.25, "V": 1.64, "S1": -0.08, "S2": -0.07}, "spin_polarisation_at_fermi_level_percent": 96, "list_of_orders": [{"order": "the ground state's order (spins opposed in none of the V–V pairs at 3.47 Å, all of the Ni–V pairs at 4.09 Å, all at 4.12 Å and none of the Ni–Ni pairs at 4.16 Å)", "energy_meV_per_magnetic_atom": 0}, {"order": "spins opposed in none of the V–V pairs at 3.47 Å, none of the Ni–V pairs at 4.09 Å, all at 4.12 Å and none of the Ni–Ni pairs at 4.16 Å", "energy_meV_per_magnetic_atom": 40}, {"order": "spins opposed in none of the V–V pairs at 3.47 Å, all of the Ni–V pairs at 4.09 Å, half at 4.12 Å and all of the Ni–Ni pairs at 4.16 Å", "energy_meV_per_magnetic_atom": 55}, {"order": "spins opposed in all of the V–V pairs at 3.47 Å, half of the Ni–V pairs at 4.09 Å, half at 4.12 Å and all of the Ni–Ni pairs at 4.16 Å", "energy_meV_per_magnetic_atom": 71}]}, "ground_state": {"method": "r²SCAN", "program": "dft", "energy_above_hull_meV_per_atom": 11}, "notes_on_the_results": {"notes": ["By their coarse meshes of k-points, the list's energies can be several meV off.", "Spins are parallel out to 3.47 Å, and opposed in all of the Ni–V pairs at 4.09 Å and in all at 4.12 Å.", "This is the lowest state found from 14 collinear starts. The list's distances and energies, per Ni or V atom, are from rougher runs with fewer k-points, on the structure relaxed from parallel spins. Some spins of a parallel start turned over by themselves, so there is no relaxed parallel state to compare with. The list leaves out further states, from +63 up."]}}